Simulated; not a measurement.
{"formula": "AgVO(AsO4)", "space_group": "P2_1/c", "property": "band gap", "method": {"name": "HSE06, without phonons or spin–orbit coupling", "program": "dft", "known_error": "In our tests on seven magnetic oxides of Ti or V, HSE06's gap was 0.9 to 2.2 eV wider than the measured one."}, "notes": ["Excitations within a partly filled d shell can absorb light far below this gap.", "Coordinates of k are in the reciprocal axes of the conventional cell.", "The remaining notes are on the crystal's structure and ground state.", "r²SCAN+U can choose the wrong magnetic order, or give one to a crystal that really has none.", "A U can give moments to a compound with one d electron that really has none, as it does the metal SrVO₃, and VO₂, whose ions really pair."], "structure": {"cell": {"a": 6.728, "b": 8.833, "c": 7.236, "beta": 115.01}, "sites": [["Ag", "4e", 0.2395, 0.0801, 0.2253], ["V", "4e", 0.2565, 0.7383, 0.9736], ["As", "4e", 0.2494, 0.0622, 0.7465], ["O", "4e", 0.0478, 0.1709, 0.5774], ["O", "4e", 0.153, 0.5481, 0.384], ["O", "4e", 0.2495, 0.6887, 0.7507], ["O", "4e", 0.3673, 0.545, 0.1258], ["O", "4e", 0.4336, 0.1865, 0.9051]], "relaxed_in": "r²SCAN+U (U = 1 eV on V)", "starting_structure": "a guess, made by putting other elements into another crystal's structure, and relaxing or resizing it with learned potentials"}, "values": {"band_gap_eV": 2.92, "gap_type": "direct", "valence_top_at": "zone-boundary point k = (0.5, 0, 0)", "conduction_bottom_at": "zone-boundary point k = (0.5, 0, 0)", "least_direct_gap_eV": 2.92, "sizes_of_the_largest_moments_within_atomic_spheres_μB": {"V": 0.74}}, "ground_state": {"method": "r²SCAN+U", "program": "dft", "energy_above_hull_meV_per_atom": 0, "band_gap_eV": 1.48, "magnetic_order": "antiferromagnetic"}, "notes_on_the_results": {"notes": ["The valence bands are as high at the zone-boundary point k = (0, 0.5, 0), to within 0.01 eV."]}, "run_times": {"this_property": ["HSE06 single point with band energies (32 atoms, 3×3×3 k-mesh, bands at 8 k-points, spin-polarised): 4.0 min on 16 vCPUs (Intel Xeon)."]}}